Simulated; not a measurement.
{"series": "A lone N atom going under conductors' faces", "what_changes": "the face", "about": "These values are gathered from the members' own records, and the series may have further members that aren't given here. A pair of members is compared in the methods that have both. The methods disagree on it if two put it in opposite orders, each by more than any stated margin, and it's otherwise too close to tell if one is within that margin. Signs are counted likewise. A percentage is null where the mean size is within the margin. Agreement between methods doesn't show that they're right.", "quantities": [{"quantity": "the shallow state's energy over that on the face, in eV", "methods_and_checks": ["Plane-wave PAW DFT in VASP 6.6.1, with its usual datasets at 450 eV. rev-vdW-DF2 made the structures, from the proposals of the learned potential PET-MAD. RPBE, BEEF-vdW and r²SCAN+rVV10 are single points on those, with all lengths scaled to each one's own lattice. The face is an ideal one, in a small cell with no other defect, and energies are electronic unless they say otherwise. The shallow zone is the first 2 to 3 Å under the face, and the deep one the next as many. The values are for one atom going under, while any others stay on the face. Our check against measurements, mostly quoted ones, had only lone atoms in pure metals, with no halogen and only two on a lattice site. It added the interstitials' zero-point energies. For the deepest H's energy against the enthalpy of solution in the bulk, in 14 cases (H), rev-vdW-DF2 was off by a mean 0.11 eV (24% of their mean size), and by 21% in the changes between them, which met our mark. The first figure is 42% in RPBE, 52% in BEEF-vdW and 23% in r²SCAN+rVV10. For the face's state against the deepest, beside the enthalpy of segregation, in 15 cases (C, S, Si and H), rev-vdW-DF2 was off by a mean 0.29 eV (23% of their mean size), and by 56% in the changes between them, which missed our mark. The first figure is 25% in RPBE, 25% in BEEF-vdW and 30% in r²SCAN+rVV10. Those on a lattice site were off by 0.70 eV (50%) and 0.75 eV (79%), against measurements that we had marked beforehand as weak. For the barriers against measured ones, most of which are of diffusion in the bulk and were set beside the inner hop's, in 15 cases (C, H, N and O), rev-vdW-DF2 was off by a mean 0.24 eV (18% of their mean size), and by 34% in the changes between them, which missed our mark. The first figure is 17% in RPBE, 19% in BEEF-vdW and 19% in r²SCAN+rVV10."], "members": [{"member": "Al(111)", "note": "The top before the shallow state isn't on PET-MAD's lowest route, which gave none in DFT, so it may be too high. On DFT's path whole planes of the film slid sideways.", "rev-vdW-DF2": 0.11, "RPBE": 0.2, "BEEF-vdW": 0.18, "r²SCAN+rVV10": 0.16}, {"member": "Al₃Sc(111)", "rev-vdW-DF2": -0.12, "RPBE": 0.14, "BEEF-vdW": 0.11, "r²SCAN+rVV10": -0.03}, {"member": "Al₃Ta(110)", "note": "The top before the shallow state may be too high, as another route couldn't be settled in DFT. Its proposed saddle didn't converge.", "rev-vdW-DF2": 0.94, "RPBE": 1.17, "BEEF-vdW": 1.21, "r²SCAN+rVV10": 1.13}, {"member": "Al₃Ti(110)", "rev-vdW-DF2": -0.06, "RPBE": 0.19, "BEEF-vdW": 0.18, "r²SCAN+rVV10": 0.02}, {"member": "C49-TiSi₂(021)", "rev-vdW-DF2": 1.59, "RPBE": 1.67, "BEEF-vdW": 1.73, "r²SCAN+rVV10": 1.66}, {"member": "C54-TiSi₂(111)", "rev-vdW-DF2": 0.69, "RPBE": 0.76, "BEEF-vdW": 0.78, "r²SCAN+rVV10": 0.83}, {"member": "C54-TiSi₂(131)", "rev-vdW-DF2": 1.34, "RPBE": 1.5, "BEEF-vdW": 1.48, "r²SCAN+rVV10": 1.5}, {"member": "Co(0001)", "rev-vdW-DF2": 1.0, "RPBE": 1.13, "BEEF-vdW": 1.12, "r²SCAN+rVV10": 0.96}, {"member": "CoSi(100)", "note": "The clean slab may be a magnet, as its test with spin gave no usable energy. The top before the deep state may be too high, as another route couldn't be settled in DFT. The search hadn't ended after 117 DFT calculations.", "rev-vdW-DF2": 1.48, "RPBE": 1.71, "BEEF-vdW": 1.76, "r²SCAN+rVV10": 1.75}, {"member": "Cu(100)", "rev-vdW-DF2": 1.72, "RPBE": 1.72, "BEEF-vdW": 1.6, "r²SCAN+rVV10": 1.96}, {"member": "Cu(110)", "note": "The shallow state has one of the film's atoms 1.2 Å off its site, so its energy includes that rearrangement. The top before the deep state has a whole plane of the film shifted sideways by 0.3 Å, so its energy may depend on the slab's size.", "rev-vdW-DF2": 0.61, "RPBE": 0.58, "BEEF-vdW": 0.54, "r²SCAN+rVV10": 0.75}, {"member": "Cu(111)", "rev-vdW-DF2": 0.28, "RPBE": 0.39, "BEEF-vdW": 0.31, "r²SCAN+rVV10": 0.34}, {"member": "Ir(100)", "note": "The top before the shallow state is mainly a motion of other atoms than the one that goes in, so its prefactors are rough.", "rev-vdW-DF2": 2.23, "RPBE": 2.21, "BEEF-vdW": 2.11, "r²SCAN+rVV10": 2.32}, {"member": "Ir(111)", "rev-vdW-DF2": 1.94, "RPBE": 2.0, "BEEF-vdW": 1.92, "r²SCAN+rVV10": 1.99}, {"member": "Ir(211)", "rev-vdW-DF2": 2.25, "RPBE": 2.34, "BEEF-vdW": 2.19, "r²SCAN+rVV10": 2.34}, {"member": "IrAl(110)", "note": "The deep state has a whole plane of the film shifted sideways by 0.3 Å, so its energy may depend on the slab's size.", "rev-vdW-DF2": 1.96, "RPBE": 2.14, "BEEF-vdW": 2.15, "r²SCAN+rVV10": 2.25}, {"member": "IrSi(011)", "note": "The deep state has a whole plane of the film shifted sideways by 0.3 Å, so its energy may depend on the slab's size. The top before the shallow state has a whole plane of the film shifted sideways by 0.4 Å, so its energy may depend on the slab's size. The top before the deep state has a whole plane of the film shifted sideways by 0.4 Å, so its energy may depend on the slab's size.", "rev-vdW-DF2": 1.2, "RPBE": 1.29, "BEEF-vdW": 1.32, "r²SCAN+rVV10": 1.24}, {"member": "MnP-type RhSi(011)", "note": "The deep state has a whole plane of the film shifted sideways by 0.3 Å, so its energy may depend on the slab's size. The top before the deep state has a whole plane of the film shifted sideways by 0.4 Å, so its energy may depend on the slab's size.", "rev-vdW-DF2": 1.04, "RPBE": 1.14, "BEEF-vdW": 1.04, "r²SCAN+rVV10": 1.14}, {"member": "Mo(100)", "note": "The state on the face may be a magnet, as its test with spin gave no usable energy. The shallow state may be a magnet, as its test with spin gave no usable energy.", "rev-vdW-DF2": 1.99, "RPBE": 2.09, "BEEF-vdW": 2.1, "r²SCAN+rVV10": 2.11}, {"member": "Mo(110)", "rev-vdW-DF2": 1.66, "RPBE": 1.87, "BEEF-vdW": 1.83, "r²SCAN+rVV10": 1.77}, {"member": "Mo(111)", "rev-vdW-DF2": 1.63, "RPBE": 1.77, "BEEF-vdW": 1.8, "r²SCAN+rVV10": 1.76}, {"member": "Mo(321)", "rev-vdW-DF2": 1.49, "RPBE": 1.64, "BEEF-vdW": 1.64, "r²SCAN+rVV10": 1.59}, {"member": "Nb(110)", "rev-vdW-DF2": 0.39, "RPBE": 0.52, "BEEF-vdW": 0.5, "r²SCAN+rVV10": 0.41}, {"member": "NbSi₂(10-12)", "rev-vdW-DF2": 1.33, "RPBE": 1.44, "BEEF-vdW": 1.41, "r²SCAN+rVV10": 1.39}, {"member": "Ni(111)", "rev-vdW-DF2": 0.55, "RPBE": 0.73, "BEEF-vdW": 0.67, "r²SCAN+rVV10": 0.76}, {"member": "NiAl(100)", "note": "The clean slab may be a magnet, as its test with spin gave no usable energy. The top before the deep state may be a magnet, as its test with spin gave no usable energy.", "rev-vdW-DF2": 1.95, "RPBE": 2.08, "BEEF-vdW": 2.13, "r²SCAN+rVV10": 2.42}, {"member": "NiAl(110)", "rev-vdW-DF2": 0.93, "RPBE": 1.03, "BEEF-vdW": 0.97, "r²SCAN+rVV10": 1.07}, {"member": "NiSi(010)", "note": "The shallow state has one of the film's atoms 1.5 Å off its site, so its energy includes that rearrangement. The shallow state isn't the lowest that was found. A structure with one of the film's atoms moved by over 1.5 Å lies 0.12 eV lower, in rev-vdW-DF2 on the structures' mesh, and such structures weren't sought for themselves. The deep state may be a magnet, as its test with spin gave no usable energy. The top before the shallow state has a whole plane of the film shifted sideways by 0.3 Å, so its energy may depend on the slab's size.", "rev-vdW-DF2": 2.16, "RPBE": 2.07, "BEEF-vdW": 2.04, "r²SCAN+rVV10": 2.29}, {"member": "NiSi(111)", "note": "The top before the deep state has a whole plane of the film shifted sideways by 0.3 Å, so its energy may depend on the slab's size.", "rev-vdW-DF2": 1.58, "RPBE": 1.64, "BEEF-vdW": 1.6, "r²SCAN+rVV10": 1.76}, {"member": "NiSi₂(111)", "note": "The shallow state has a whole plane of the film shifted sideways by 0.3 Å, so its energy may depend on the slab's size. The deep state has a whole plane of the film shifted sideways by 0.3 Å, so its energy may depend on the slab's size. The top before the deep state has a minimum on its inner side that lies 0.11 eV under that side's state, so the barrier from there is that much higher.", "rev-vdW-DF2": 0.38, "RPBE": 0.51, "BEEF-vdW": 0.49, "r²SCAN+rVV10": 0.59}, {"member": "Pt(111)", "rev-vdW-DF2": 0.68, "RPBE": 0.72, "BEEF-vdW": 0.66, "r²SCAN+rVV10": 0.64}, {"member": "PtSi(011)", "note": "The state on the face isn't the lowest that was found. A structure with one of the film's atoms moved by over 1.5 Å lies 0.77 eV lower, in rev-vdW-DF2 on the structures' mesh, and such structures weren't sought for themselves. The shallow state has a whole plane of the film shifted sideways by 0.3 Å, so its energy may depend on the slab's size.", "rev-vdW-DF2": -0.18, "RPBE": -0.17, "BEEF-vdW": -0.26, "r²SCAN+rVV10": -0.27}, {"member": "Rh(100)", "rev-vdW-DF2": 1.58, "RPBE": 1.5, "BEEF-vdW": 1.37, "r²SCAN+rVV10": 1.61}, {"member": "Rh(110)", "note": "The top before the deep state may be a magnet, as its test with spin gave no usable energy.", "rev-vdW-DF2": 0.88, "RPBE": 0.99, "BEEF-vdW": 0.84, "r²SCAN+rVV10": 0.87}, {"member": "Rh(111)", "rev-vdW-DF2": 1.36, "RPBE": 1.38, "BEEF-vdW": 1.29, "r²SCAN+rVV10": 1.38}, {"member": "Rh(211)", "rev-vdW-DF2": 1.36, "RPBE": 1.35, "BEEF-vdW": 1.24, "r²SCAN+rVV10": 1.36}, {"member": "RhAl(110)", "rev-vdW-DF2": 1.44, "RPBE": 1.66, "BEEF-vdW": 1.66, "r²SCAN+rVV10": 1.71}, {"member": "Ru(0001)", "rev-vdW-DF2": 2.24, "RPBE": 2.31, "BEEF-vdW": 2.2, "r²SCAN+rVV10": 2.33}, {"member": "Ru(10-10)", "rev-vdW-DF2": 1.58, "RPBE": 1.69, "BEEF-vdW": 1.56, "r²SCAN+rVV10": 1.64}, {"member": "Ru(10-11)", "rev-vdW-DF2": 2.1, "RPBE": 2.07, "BEEF-vdW": 2.01, "r²SCAN+rVV10": 2.19}, {"member": "Ru(10-15)", "rev-vdW-DF2": 1.66, "RPBE": 1.7, "BEEF-vdW": 1.6, "r²SCAN+rVV10": 1.76}, {"member": "RuAl(100)", "rev-vdW-DF2": 1.76, "RPBE": 1.91, "BEEF-vdW": 1.96, "r²SCAN+rVV10": 1.91}, {"member": "RuAl(110)", "rev-vdW-DF2": 1.18, "RPBE": 1.49, "BEEF-vdW": 1.38, "r²SCAN+rVV10": 1.33}, {"member": "ScSi(010)", "note": "The state on the face may be a magnet, as its test with spin gave no usable energy. The deep state may be a magnet, as its test with spin gave no usable energy.", "rev-vdW-DF2": 0.38, "RPBE": 0.51, "BEEF-vdW": 0.48, "r²SCAN+rVV10": 0.35}, {"member": "Ta(110)", "rev-vdW-DF2": 0.6, "RPBE": 0.75, "BEEF-vdW": 0.73, "r²SCAN+rVV10": 0.64}, {"member": "TaSi₂(10-12)", "rev-vdW-DF2": 1.68, "RPBE": 1.79, "BEEF-vdW": 1.79, "r²SCAN+rVV10": 1.79}, {"member": "Ti(0001)", "note": "The clean slab is 0.02 eV lower with spin in rev-vdW-DF2, with a moment of 5.1 μB. Every method's energy includes that gain, and the structure wasn't relaxed with it.", "rev-vdW-DF2": -0.51, "RPBE": -0.47, "BEEF-vdW": -0.42, "r²SCAN+rVV10": -0.52}, {"member": "TiSi(210)", "note": "The top before the shallow state isn't on PET-MAD's lowest route, which gave none in DFT, so it may be too high. DFT found no saddle between the proposed route's minima.", "rev-vdW-DF2": 0.44, "RPBE": 0.71, "BEEF-vdW": 0.71, "r²SCAN+rVV10": 0.61}, {"member": "Ti₅Si₃(0001)", "rev-vdW-DF2": -1.81, "RPBE": -1.38, "BEEF-vdW": -1.56, "r²SCAN+rVV10": -1.79}, {"member": "W(100)", "rev-vdW-DF2": 2.44, "RPBE": 2.55, "BEEF-vdW": 2.61, "r²SCAN+rVV10": 2.57}, {"member": "W(110)", "rev-vdW-DF2": 2.45, "RPBE": 2.68, "BEEF-vdW": 2.68, "r²SCAN+rVV10": 2.68}, {"member": "ZrSi₂(021)", "note": "The shallow state has one of the film's atoms 1.4 Å off its site, so its energy includes that rearrangement.", "rev-vdW-DF2": 1.09, "RPBE": 1.15, "BEEF-vdW": 1.09, "r²SCAN+rVV10": 1.21}, {"member": "hexagonal MoSi₂(10-11)", "rev-vdW-DF2": 1.03, "RPBE": 1.2, "BEEF-vdW": 1.15, "r²SCAN+rVV10": 1.16}, {"member": "tetragonal MoSi₂(110)", "note": "The shallow state has one of the film's atoms 1.3 Å off its site, so its energy includes that rearrangement.", "rev-vdW-DF2": 1.98, "RPBE": 2.24, "BEEF-vdW": 2.22, "r²SCAN+rVV10": 2.43}, {"member": "tetragonal MoSi₂(112)", "rev-vdW-DF2": 1.8, "RPBE": 1.98, "BEEF-vdW": 1.94, "r²SCAN+rVV10": 2.03}, {"member": "tetragonal WSi₂(112)", "rev-vdW-DF2": 1.88, "RPBE": 2.15, "BEEF-vdW": 2.11, "r²SCAN+rVV10": 2.24}, {"member": "γ-TiAl(110)", "rev-vdW-DF2": -0.32, "RPBE": -0.14, "BEEF-vdW": -0.12, "r²SCAN+rVV10": -0.25}, {"member": "θ-CuAl₂(001)", "rev-vdW-DF2": 0.7, "RPBE": 0.92, "BEEF-vdW": 0.88, "r²SCAN+rVV10": 0.99}], "agreement": {"margin": 0.05, "all methods": {"on_each_member's_sign": {"agree": 56, "disagree": 2}, "on_each_pair's_order": {"agree": 1486, "disagree": 59, "too_close_to_tell": 108}}, "RPBE against rev-vdW-DF2": {"on_each_member's_sign": {"agree": 56, "disagree": 2}, "on_each_pair's_order": {"agree": 1530, "disagree": 18, "too_close_to_tell": 105}, "mean_difference": 0.124, "mean_absolute_difference_as_percent_of_the_mean_size": 10.5, "mean_absolute_difference_in_changes_between_members_as_percent_of_their_mean_size": 11.9}, "BEEF-vdW against rev-vdW-DF2": {"on_each_member's_sign": {"agree": 56, "disagree": 2}, "on_each_pair's_order": {"agree": 1512, "disagree": 41, "too_close_to_tell": 100}, "mean_difference": 0.0862, "mean_absolute_difference_as_percent_of_the_mean_size": 10.2, "mean_absolute_difference_in_changes_between_members_as_percent_of_their_mean_size": 15.1}, "r²SCAN+rVV10 against rev-vdW-DF2": {"on_each_member's_sign": {"agree": 56, "disagree": 0, "too_close_to_tell": 2}, "on_each_pair's_order": {"agree": 1531, "disagree": 23, "too_close_to_tell": 99}, "mean_difference": 0.123, "mean_absolute_difference_as_percent_of_the_mean_size": 10.3, "mean_absolute_difference_in_changes_between_members_as_percent_of_their_mean_size": 13.0}}}, {"quantity": "the deep state's energy over that on the face, in eV", "methods_and_checks": ["Plane-wave PAW DFT in VASP 6.6.1, with its usual datasets at 450 eV. rev-vdW-DF2 made the structures, from the proposals of the learned potential PET-MAD. RPBE, BEEF-vdW and r²SCAN+rVV10 are single points on those, with all lengths scaled to each one's own lattice. The face is an ideal one, in a small cell with no other defect, and energies are electronic unless they say otherwise. The shallow zone is the first 2 to 3 Å under the face, and the deep one the next as many. The values are for one atom going under, while any others stay on the face. Our check against measurements, mostly quoted ones, had only lone atoms in pure metals, with no halogen and only two on a lattice site. It added the interstitials' zero-point energies. For the deepest H's energy against the enthalpy of solution in the bulk, in 14 cases (H), rev-vdW-DF2 was off by a mean 0.11 eV (24% of their mean size), and by 21% in the changes between them, which met our mark. The first figure is 42% in RPBE, 52% in BEEF-vdW and 23% in r²SCAN+rVV10. For the face's state against the deepest, beside the enthalpy of segregation, in 15 cases (C, S, Si and H), rev-vdW-DF2 was off by a mean 0.29 eV (23% of their mean size), and by 56% in the changes between them, which missed our mark. The first figure is 25% in RPBE, 25% in BEEF-vdW and 30% in r²SCAN+rVV10. Those on a lattice site were off by 0.70 eV (50%) and 0.75 eV (79%), against measurements that we had marked beforehand as weak. For the barriers against measured ones, most of which are of diffusion in the bulk and were set beside the inner hop's, in 15 cases (C, H, N and O), rev-vdW-DF2 was off by a mean 0.24 eV (18% of their mean size), and by 34% in the changes between them, which missed our mark. The first figure is 17% in RPBE, 19% in BEEF-vdW and 19% in r²SCAN+rVV10."], "members": [{"member": "Al(111)", "note": "The top before the shallow state isn't on PET-MAD's lowest route, which gave none in DFT, so it may be too high. On DFT's path whole planes of the film slid sideways.", "rev-vdW-DF2": 0.22, "RPBE": 0.3, "BEEF-vdW": 0.3, "r²SCAN+rVV10": 0.29}, {"member": "Al₃Sc(111)", "rev-vdW-DF2": 0.17, "RPBE": 0.41, "BEEF-vdW": 0.41, "r²SCAN+rVV10": 0.26}, {"member": "Al₃Ta(110)", "note": "The top before the shallow state may be too high, as another route couldn't be settled in DFT. Its proposed saddle didn't converge.", "rev-vdW-DF2": 1.13, "RPBE": 1.36, "BEEF-vdW": 1.37, "r²SCAN+rVV10": 1.26}, {"member": "Al₃Ti(110)", "rev-vdW-DF2": 0.28, "RPBE": 0.52, "BEEF-vdW": 0.53, "r²SCAN+rVV10": 0.37}, {"member": "C49-TiSi₂(021)", "rev-vdW-DF2": 2.05, "RPBE": 2.16, "BEEF-vdW": 2.24, "r²SCAN+rVV10": 2.21}, {"member": "C54-TiSi₂(111)", "rev-vdW-DF2": 1.56, "RPBE": 1.64, "BEEF-vdW": 1.69, "r²SCAN+rVV10": 1.63}, {"member": "C54-TiSi₂(131)", "rev-vdW-DF2": 1.92, "RPBE": 2.09, "BEEF-vdW": 2.15, "r²SCAN+rVV10": 2.06}, {"member": "Co(0001)", "rev-vdW-DF2": 0.99, "RPBE": 1.1, "BEEF-vdW": 1.09, "r²SCAN+rVV10": 0.82}, {"member": "CoSi(100)", "note": "The clean slab may be a magnet, as its test with spin gave no usable energy. The top before the deep state may be too high, as another route couldn't be settled in DFT. The search hadn't ended after 117 DFT calculations.", "rev-vdW-DF2": 2.2, "RPBE": 2.38, "BEEF-vdW": 2.42, "r²SCAN+rVV10": 2.55}, {"member": "Cu(100)", "rev-vdW-DF2": 1.33, "RPBE": 1.3, "BEEF-vdW": 1.19, "r²SCAN+rVV10": 1.54}, {"member": "Cu(110)", "note": "The shallow state has one of the film's atoms 1.2 Å off its site, so its energy includes that rearrangement. The top before the deep state has a whole plane of the film shifted sideways by 0.3 Å, so its energy may depend on the slab's size.", "rev-vdW-DF2": 1.0, "RPBE": 0.95, "BEEF-vdW": 0.93, "r²SCAN+rVV10": 1.18}, {"member": "Cu(111)", "rev-vdW-DF2": 0.55, "RPBE": 0.66, "BEEF-vdW": 0.54, "r²SCAN+rVV10": 0.65}, {"member": "Ir(100)", "note": "The top before the shallow state is mainly a motion of other atoms than the one that goes in, so its prefactors are rough.", "rev-vdW-DF2": 2.95, "RPBE": 2.91, "BEEF-vdW": 2.85, "r²SCAN+rVV10": 3.07}, {"member": "Ir(111)", "rev-vdW-DF2": 3.04, "RPBE": 3.1, "BEEF-vdW": 3.02, "r²SCAN+rVV10": 3.13}, {"member": "Ir(211)", "rev-vdW-DF2": 3.28, "RPBE": 3.39, "BEEF-vdW": 3.26, "r²SCAN+rVV10": 3.42}, {"member": "IrAl(110)", "note": "The deep state has a whole plane of the film shifted sideways by 0.3 Å, so its energy may depend on the slab's size.", "rev-vdW-DF2": 2.82, "RPBE": 2.88, "BEEF-vdW": 2.92, "r²SCAN+rVV10": 3.27}, {"member": "IrSi(011)", "note": "The deep state has a whole plane of the film shifted sideways by 0.3 Å, so its energy may depend on the slab's size. The top before the shallow state has a whole plane of the film shifted sideways by 0.4 Å, so its energy may depend on the slab's size. The top before the deep state has a whole plane of the film shifted sideways by 0.4 Å, so its energy may depend on the slab's size.", "rev-vdW-DF2": 0.98, "RPBE": 1.06, "BEEF-vdW": 1.12, "r²SCAN+rVV10": 1.02}, {"member": "MnP-type RhSi(011)", "note": "The deep state has a whole plane of the film shifted sideways by 0.3 Å, so its energy may depend on the slab's size. The top before the deep state has a whole plane of the film shifted sideways by 0.4 Å, so its energy may depend on the slab's size.", "rev-vdW-DF2": 1.39, "RPBE": 1.53, "BEEF-vdW": 1.59, "r²SCAN+rVV10": 1.52}, {"member": "Mo(100)", "note": "The state on the face may be a magnet, as its test with spin gave no usable energy. The shallow state may be a magnet, as its test with spin gave no usable energy.", "rev-vdW-DF2": 2.57, "RPBE": 2.6, "BEEF-vdW": 2.61, "r²SCAN+rVV10": 2.61}, {"member": "Mo(110)", "rev-vdW-DF2": 2.08, "RPBE": 2.27, "BEEF-vdW": 2.24, "r²SCAN+rVV10": 2.25}, {"member": "Mo(111)", "rev-vdW-DF2": 1.6, "RPBE": 1.7, "BEEF-vdW": 1.69, "r²SCAN+rVV10": 1.66}, {"member": "Mo(321)", "rev-vdW-DF2": 1.88, "RPBE": 1.98, "BEEF-vdW": 1.98, "r²SCAN+rVV10": 2.01}, {"member": "Nb(110)", "rev-vdW-DF2": 0.04, "RPBE": 0.19, "BEEF-vdW": 0.16, "r²SCAN+rVV10": 0.04}, {"member": "NbSi₂(10-12)", "rev-vdW-DF2": 2.42, "RPBE": 2.55, "BEEF-vdW": 2.57, "r²SCAN+rVV10": 2.48}, {"member": "Ni(111)", "rev-vdW-DF2": 0.94, "RPBE": 1.08, "BEEF-vdW": 1.02, "r²SCAN+rVV10": 1.08}, {"member": "NiAl(100)", "note": "The clean slab may be a magnet, as its test with spin gave no usable energy. The top before the deep state may be a magnet, as its test with spin gave no usable energy.", "rev-vdW-DF2": 2.59, "RPBE": 2.71, "BEEF-vdW": 2.8, "r²SCAN+rVV10": 3.01}, {"member": "NiAl(110)", "rev-vdW-DF2": 1.48, "RPBE": 1.58, "BEEF-vdW": 1.57, "r²SCAN+rVV10": 1.73}, {"member": "NiSi(010)", "note": "The shallow state has one of the film's atoms 1.5 Å off its site, so its energy includes that rearrangement. The shallow state isn't the lowest that was found. A structure with one of the film's atoms moved by over 1.5 Å lies 0.12 eV lower, in rev-vdW-DF2 on the structures' mesh, and such structures weren't sought for themselves. The deep state may be a magnet, as its test with spin gave no usable energy. The top before the shallow state has a whole plane of the film shifted sideways by 0.3 Å, so its energy may depend on the slab's size.", "rev-vdW-DF2": 2.58, "RPBE": 2.67, "BEEF-vdW": 2.69, "r²SCAN+rVV10": 2.77}, {"member": "NiSi(111)", "note": "The top before the deep state has a whole plane of the film shifted sideways by 0.3 Å, so its energy may depend on the slab's size.", "rev-vdW-DF2": 1.84, "RPBE": 2.01, "BEEF-vdW": 2.05, "r²SCAN+rVV10": 1.96}, {"member": "NiSi₂(111)", "note": "The shallow state has a whole plane of the film shifted sideways by 0.3 Å, so its energy may depend on the slab's size. The deep state has a whole plane of the film shifted sideways by 0.3 Å, so its energy may depend on the slab's size. The top before the deep state has a minimum on its inner side that lies 0.11 eV under that side's state, so the barrier from there is that much higher.", "rev-vdW-DF2": 0.65, "RPBE": 0.78, "BEEF-vdW": 0.78, "r²SCAN+rVV10": 0.87}, {"member": "Pt(111)", "rev-vdW-DF2": 1.63, "RPBE": 1.65, "BEEF-vdW": 1.53, "r²SCAN+rVV10": 1.62}, {"member": "PtSi(011)", "note": "The state on the face isn't the lowest that was found. A structure with one of the film's atoms moved by over 1.5 Å lies 0.77 eV lower, in rev-vdW-DF2 on the structures' mesh, and such structures weren't sought for themselves. The shallow state has a whole plane of the film shifted sideways by 0.3 Å, so its energy may depend on the slab's size.", "rev-vdW-DF2": 0.17, "RPBE": 0.28, "BEEF-vdW": 0.2, "r²SCAN+rVV10": 0.18}, {"member": "Rh(100)", "rev-vdW-DF2": 2.14, "RPBE": 2.09, "BEEF-vdW": 2.0, "r²SCAN+rVV10": 2.27}, {"member": "Rh(110)", "note": "The top before the deep state may be a magnet, as its test with spin gave no usable energy.", "rev-vdW-DF2": 1.95, "RPBE": 2.04, "BEEF-vdW": 1.91, "r²SCAN+rVV10": 2.04}, {"member": "Rh(111)", "rev-vdW-DF2": 2.16, "RPBE": 2.23, "BEEF-vdW": 2.11, "r²SCAN+rVV10": 2.29}, {"member": "Rh(211)", "rev-vdW-DF2": 2.36, "RPBE": 2.42, "BEEF-vdW": 2.29, "r²SCAN+rVV10": 2.5}, {"member": "RhAl(110)", "rev-vdW-DF2": 2.29, "RPBE": 2.42, "BEEF-vdW": 2.43, "r²SCAN+rVV10": 2.63}, {"member": "Ru(0001)", "rev-vdW-DF2": 3.04, "RPBE": 3.14, "BEEF-vdW": 3.03, "r²SCAN+rVV10": 3.23}, {"member": "Ru(10-10)", "rev-vdW-DF2": 2.52, "RPBE": 2.63, "BEEF-vdW": 2.54, "r²SCAN+rVV10": 2.65}, {"member": "Ru(10-11)", "rev-vdW-DF2": 2.73, "RPBE": 2.75, "BEEF-vdW": 2.68, "r²SCAN+rVV10": 2.87}, {"member": "Ru(10-15)", "rev-vdW-DF2": 2.99, "RPBE": 3.1, "BEEF-vdW": 3.0, "r²SCAN+rVV10": 3.18}, {"member": "RuAl(100)", "rev-vdW-DF2": 1.1, "RPBE": 1.22, "BEEF-vdW": 1.26, "r²SCAN+rVV10": 1.06}, {"member": "RuAl(110)", "rev-vdW-DF2": 1.26, "RPBE": 1.5, "BEEF-vdW": 1.37, "r²SCAN+rVV10": 1.29}, {"member": "ScSi(010)", "note": "The state on the face may be a magnet, as its test with spin gave no usable energy. The deep state may be a magnet, as its test with spin gave no usable energy.", "rev-vdW-DF2": -0.21, "RPBE": 0.0, "BEEF-vdW": -0.07, "r²SCAN+rVV10": -0.22}, {"member": "Ta(110)", "rev-vdW-DF2": 0.23, "RPBE": 0.42, "BEEF-vdW": 0.38, "r²SCAN+rVV10": 0.31}, {"member": "TaSi₂(10-12)", "rev-vdW-DF2": 2.61, "RPBE": 2.73, "BEEF-vdW": 2.75, "r²SCAN+rVV10": 2.72}, {"member": "Ti(0001)", "note": "The clean slab is 0.02 eV lower with spin in rev-vdW-DF2, with a moment of 5.1 μB. Every method's energy includes that gain, and the structure wasn't relaxed with it.", "rev-vdW-DF2": -1.03, "RPBE": -0.98, "BEEF-vdW": -0.93, "r²SCAN+rVV10": -1.07}, {"member": "TiSi(210)", "note": "The top before the shallow state isn't on PET-MAD's lowest route, which gave none in DFT, so it may be too high. DFT found no saddle between the proposed route's minima.", "rev-vdW-DF2": 1.12, "RPBE": 1.36, "BEEF-vdW": 1.36, "r²SCAN+rVV10": 1.31}, {"member": "Ti₅Si₃(0001)", "rev-vdW-DF2": -1.7, "RPBE": -1.27, "BEEF-vdW": -1.46, "r²SCAN+rVV10": -1.67}, {"member": "W(100)", "rev-vdW-DF2": 3.06, "RPBE": 3.09, "BEEF-vdW": 3.14, "r²SCAN+rVV10": 3.14}, {"member": "W(110)", "rev-vdW-DF2": 3.09, "RPBE": 3.3, "BEEF-vdW": 3.32, "r²SCAN+rVV10": 3.38}, {"member": "ZrSi₂(021)", "note": "The shallow state has one of the film's atoms 1.4 Å off its site, so its energy includes that rearrangement.", "rev-vdW-DF2": 2.16, "RPBE": 2.2, "BEEF-vdW": 2.27, "r²SCAN+rVV10": 2.25}, {"member": "hexagonal MoSi₂(10-11)", "rev-vdW-DF2": 2.34, "RPBE": 2.57, "BEEF-vdW": 2.6, "r²SCAN+rVV10": 2.53}, {"member": "tetragonal MoSi₂(110)", "note": "The shallow state has one of the film's atoms 1.3 Å off its site, so its energy includes that rearrangement.", "rev-vdW-DF2": 3.63, "RPBE": 3.86, "BEEF-vdW": 3.93, "r²SCAN+rVV10": 4.13}, {"member": "tetragonal MoSi₂(112)", "rev-vdW-DF2": 2.72, "RPBE": 2.93, "BEEF-vdW": 3.0, "r²SCAN+rVV10": 3.11}, {"member": "tetragonal WSi₂(112)", "rev-vdW-DF2": 2.7, "RPBE": 2.91, "BEEF-vdW": 2.98, "r²SCAN+rVV10": 3.1}, {"member": "γ-TiAl(110)", "rev-vdW-DF2": -0.14, "RPBE": 0.06, "BEEF-vdW": 0.08, "r²SCAN+rVV10": -0.04}, {"member": "θ-CuAl₂(001)", "rev-vdW-DF2": 0.32, "RPBE": 0.54, "BEEF-vdW": 0.5, "r²SCAN+rVV10": 0.5}], "agreement": {"margin": 0.05, "all methods": {"on_each_member's_sign": {"agree": 55, "disagree": 1, "too_close_to_tell": 2}, "on_each_pair's_order": {"agree": 1530, "disagree": 41, "too_close_to_tell": 82}}, "RPBE against rev-vdW-DF2": {"on_each_member's_sign": {"agree": 55, "disagree": 1, "too_close_to_tell": 2}, "on_each_pair's_order": {"agree": 1576, "disagree": 7, "too_close_to_tell": 70}, "mean_difference": 0.126, "mean_absolute_difference_as_percent_of_the_mean_size": 7.5, "mean_absolute_difference_in_changes_between_members_as_percent_of_their_mean_size": 7.4}, "BEEF-vdW against rev-vdW-DF2": {"on_each_member's_sign": {"agree": 56, "disagree": 1, "too_close_to_tell": 1}, "on_each_pair's_order": {"agree": 1553, "disagree": 25, "too_close_to_tell": 75}, "mean_difference": 0.107, "mean_absolute_difference_as_percent_of_the_mean_size": 7.7, "mean_absolute_difference_in_changes_between_members_as_percent_of_their_mean_size": 10.1}, "r²SCAN+rVV10 against rev-vdW-DF2": {"on_each_member's_sign": {"agree": 56, "disagree": 0, "too_close_to_tell": 2}, "on_each_pair's_order": {"agree": 1567, "disagree": 12, "too_close_to_tell": 74}, "mean_difference": 0.142, "mean_absolute_difference_as_percent_of_the_mean_size": 8.6, "mean_absolute_difference_in_changes_between_members_as_percent_of_their_mean_size": 10.4}}}, {"quantity": "the barrier from the face to the shallow state, in eV", "methods_and_checks": ["Plane-wave PAW DFT in VASP 6.6.1, with its usual datasets at 450 eV. rev-vdW-DF2 made the structures, from the proposals of the learned potential PET-MAD. RPBE, BEEF-vdW and r²SCAN+rVV10 are single points on those, with all lengths scaled to each one's own lattice. The face is an ideal one, in a small cell with no other defect, and energies are electronic unless they say otherwise. The shallow zone is the first 2 to 3 Å under the face, and the deep one the next as many. The values are for one atom going under, while any others stay on the face. Our check against measurements, mostly quoted ones, had only lone atoms in pure metals, with no halogen and only two on a lattice site. It added the interstitials' zero-point energies. For the deepest H's energy against the enthalpy of solution in the bulk, in 14 cases (H), rev-vdW-DF2 was off by a mean 0.11 eV (24% of their mean size), and by 21% in the changes between them, which met our mark. The first figure is 42% in RPBE, 52% in BEEF-vdW and 23% in r²SCAN+rVV10. For the face's state against the deepest, beside the enthalpy of segregation, in 15 cases (C, S, Si and H), rev-vdW-DF2 was off by a mean 0.29 eV (23% of their mean size), and by 56% in the changes between them, which missed our mark. The first figure is 25% in RPBE, 25% in BEEF-vdW and 30% in r²SCAN+rVV10. Those on a lattice site were off by 0.70 eV (50%) and 0.75 eV (79%), against measurements that we had marked beforehand as weak. For the barriers against measured ones, most of which are of diffusion in the bulk and were set beside the inner hop's, in 15 cases (C, H, N and O), rev-vdW-DF2 was off by a mean 0.24 eV (18% of their mean size), and by 34% in the changes between them, which missed our mark. The first figure is 17% in RPBE, 19% in BEEF-vdW and 19% in r²SCAN+rVV10."], "members": [{"member": "Al(111)", "note": "The top before the shallow state isn't on PET-MAD's lowest route, which gave none in DFT, so it may be too high. On DFT's path whole planes of the film slid sideways.", "rev-vdW-DF2": 1.11, "RPBE": 1.21, "BEEF-vdW": 1.21, "r²SCAN+rVV10": 1.3}, {"member": "Al₃Sc(111)", "rev-vdW-DF2": 0.34, "RPBE": 0.5, "BEEF-vdW": 0.49, "r²SCAN+rVV10": 0.45}, {"member": "Al₃Ta(110)", "note": "The top before the shallow state may be too high, as another route couldn't be settled in DFT. Its proposed saddle didn't converge.", "rev-vdW-DF2": 1.74, "RPBE": 1.94, "BEEF-vdW": 1.94, "r²SCAN+rVV10": 1.94}, {"member": "Al₃Ti(110)", "rev-vdW-DF2": 0.93, "RPBE": 1.13, "BEEF-vdW": 1.15, "r²SCAN+rVV10": 1.1}, {"member": "C49-TiSi₂(021)", "rev-vdW-DF2": 2.48, "RPBE": 2.52, "BEEF-vdW": 2.59, "r²SCAN+rVV10": 2.61}, {"member": "C54-TiSi₂(111)", "rev-vdW-DF2": 1.19, "RPBE": 1.17, "BEEF-vdW": 1.2, "r²SCAN+rVV10": 1.36}, {"member": "C54-TiSi₂(131)", "rev-vdW-DF2": 1.34, "RPBE": 1.5, "BEEF-vdW": 1.48, "r²SCAN+rVV10": 1.5}, {"member": "Co(0001)", "rev-vdW-DF2": 1.53, "RPBE": 1.52, "BEEF-vdW": 1.54, "r²SCAN+rVV10": 1.65}, {"member": "CoSi(100)", "note": "The clean slab may be a magnet, as its test with spin gave no usable energy. The top before the deep state may be too high, as another route couldn't be settled in DFT. The search hadn't ended after 117 DFT calculations.", "rev-vdW-DF2": 2.12, "RPBE": 2.22, "BEEF-vdW": 2.3, "r²SCAN+rVV10": 2.49}, {"member": "Cu(100)", "rev-vdW-DF2": 1.82, "RPBE": 1.81, "BEEF-vdW": 1.68, "r²SCAN+rVV10": 2.05}, {"member": "Cu(110)", "note": "The shallow state has one of the film's atoms 1.2 Å off its site, so its energy includes that rearrangement. The top before the deep state has a whole plane of the film shifted sideways by 0.3 Å, so its energy may depend on the slab's size.", "rev-vdW-DF2": 0.64, "RPBE": 0.63, "BEEF-vdW": 0.59, "r²SCAN+rVV10": 0.77}, {"member": "Cu(111)", "rev-vdW-DF2": 0.62, "RPBE": 0.6, "BEEF-vdW": 0.56, "r²SCAN+rVV10": 0.76}, {"member": "Ir(100)", "note": "The top before the shallow state is mainly a motion of other atoms than the one that goes in, so its prefactors are rough.", "rev-vdW-DF2": 2.54, "RPBE": 2.41, "BEEF-vdW": 2.37, "r²SCAN+rVV10": 2.56}, {"member": "Ir(111)", "rev-vdW-DF2": 2.06, "RPBE": 2.07, "BEEF-vdW": 2.03, "r²SCAN+rVV10": 2.11}, {"member": "Ir(211)", "rev-vdW-DF2": 2.39, "RPBE": 2.47, "BEEF-vdW": 2.32, "r²SCAN+rVV10": 2.5}, {"member": "IrAl(110)", "note": "The deep state has a whole plane of the film shifted sideways by 0.3 Å, so its energy may depend on the slab's size.", "rev-vdW-DF2": 2.07, "RPBE": 2.19, "BEEF-vdW": 2.24, "r²SCAN+rVV10": 2.43}, {"member": "IrSi(011)", "note": "The deep state has a whole plane of the film shifted sideways by 0.3 Å, so its energy may depend on the slab's size. The top before the shallow state has a whole plane of the film shifted sideways by 0.4 Å, so its energy may depend on the slab's size. The top before the deep state has a whole plane of the film shifted sideways by 0.4 Å, so its energy may depend on the slab's size.", "rev-vdW-DF2": 1.88, "RPBE": 2.02, "BEEF-vdW": 2.02, "r²SCAN+rVV10": 2.09}, {"member": "MnP-type RhSi(011)", "note": "The deep state has a whole plane of the film shifted sideways by 0.3 Å, so its energy may depend on the slab's size. The top before the deep state has a whole plane of the film shifted sideways by 0.4 Å, so its energy may depend on the slab's size.", "rev-vdW-DF2": 1.57, "RPBE": 1.72, "BEEF-vdW": 1.59, "r²SCAN+rVV10": 1.81}, {"member": "Mo(100)", "note": "The state on the face may be a magnet, as its test with spin gave no usable energy. The shallow state may be a magnet, as its test with spin gave no usable energy.", "rev-vdW-DF2": 3.93, "RPBE": 3.86, "BEEF-vdW": 3.87, "r²SCAN+rVV10": 4.15}, {"member": "Mo(110)", "rev-vdW-DF2": 1.97, "RPBE": 2.1, "BEEF-vdW": 2.08, "r²SCAN+rVV10": 2.14}, {"member": "Mo(111)", "rev-vdW-DF2": 2.99, "RPBE": 3.09, "BEEF-vdW": 3.05, "r²SCAN+rVV10": 3.19}, {"member": "Mo(321)", "rev-vdW-DF2": 2.34, "RPBE": 2.43, "BEEF-vdW": 2.44, "r²SCAN+rVV10": 2.52}, {"member": "Nb(110)", "rev-vdW-DF2": 1.25, "RPBE": 1.25, "BEEF-vdW": 1.24, "r²SCAN+rVV10": 1.28}, {"member": "NbSi₂(10-12)", "rev-vdW-DF2": 1.88, "RPBE": 1.9, "BEEF-vdW": 1.89, "r²SCAN+rVV10": 2.0}, {"member": "Ni(111)", "rev-vdW-DF2": 1.09, "RPBE": 1.23, "BEEF-vdW": 1.14, "r²SCAN+rVV10": 1.25}, {"member": "NiAl(100)", "note": "The clean slab may be a magnet, as its test with spin gave no usable energy. The top before the deep state may be a magnet, as its test with spin gave no usable energy.", "rev-vdW-DF2": 2.18, "RPBE": 2.33, "BEEF-vdW": 2.4, "r²SCAN+rVV10": 2.63}, {"member": "NiSi(010)", "note": "The shallow state has one of the film's atoms 1.5 Å off its site, so its energy includes that rearrangement. The shallow state isn't the lowest that was found. A structure with one of the film's atoms moved by over 1.5 Å lies 0.12 eV lower, in rev-vdW-DF2 on the structures' mesh, and such structures weren't sought for themselves. The deep state may be a magnet, as its test with spin gave no usable energy. The top before the shallow state has a whole plane of the film shifted sideways by 0.3 Å, so its energy may depend on the slab's size.", "rev-vdW-DF2": 2.21, "RPBE": 2.14, "BEEF-vdW": 2.12, "r²SCAN+rVV10": 2.4}, {"member": "NiSi₂(111)", "note": "The shallow state has a whole plane of the film shifted sideways by 0.3 Å, so its energy may depend on the slab's size. The deep state has a whole plane of the film shifted sideways by 0.3 Å, so its energy may depend on the slab's size. The top before the deep state has a minimum on its inner side that lies 0.11 eV under that side's state, so the barrier from there is that much higher.", "rev-vdW-DF2": 1.11, "RPBE": 1.27, "BEEF-vdW": 1.24, "r²SCAN+rVV10": 1.5}, {"member": "Pt(111)", "rev-vdW-DF2": 0.86, "RPBE": 0.86, "BEEF-vdW": 0.83, "r²SCAN+rVV10": 0.87}, {"member": "Rh(100)", "rev-vdW-DF2": 1.68, "RPBE": 1.57, "BEEF-vdW": 1.49, "r²SCAN+rVV10": 1.7}, {"member": "Rh(110)", "note": "The top before the deep state may be a magnet, as its test with spin gave no usable energy.", "rev-vdW-DF2": 0.93, "RPBE": 1.02, "BEEF-vdW": 0.89, "r²SCAN+rVV10": 0.93}, {"member": "Rh(111)", "rev-vdW-DF2": 1.46, "RPBE": 1.42, "BEEF-vdW": 1.38, "r²SCAN+rVV10": 1.49}, {"member": "Rh(211)", "rev-vdW-DF2": 1.56, "RPBE": 1.56, "BEEF-vdW": 1.45, "r²SCAN+rVV10": 1.58}, {"member": "RhAl(110)", "rev-vdW-DF2": 1.72, "RPBE": 1.84, "BEEF-vdW": 1.9, "r²SCAN+rVV10": 2.06}, {"member": "Ru(0001)", "rev-vdW-DF2": 2.77, "RPBE": 2.84, "BEEF-vdW": 2.7, "r²SCAN+rVV10": 2.9}, {"member": "Ru(10-10)", "rev-vdW-DF2": 1.58, "RPBE": 1.69, "BEEF-vdW": 1.56, "r²SCAN+rVV10": 1.64}, {"member": "Ru(10-11)", "rev-vdW-DF2": 2.3, "RPBE": 2.22, "BEEF-vdW": 2.13, "r²SCAN+rVV10": 2.36}, {"member": "Ru(10-15)", "rev-vdW-DF2": 1.68, "RPBE": 1.7, "BEEF-vdW": 1.61, "r²SCAN+rVV10": 1.78}, {"member": "RuAl(100)", "rev-vdW-DF2": 2.72, "RPBE": 2.78, "BEEF-vdW": 2.8, "r²SCAN+rVV10": 3.1}, {"member": "RuAl(110)", "rev-vdW-DF2": 1.44, "RPBE": 1.63, "BEEF-vdW": 1.59, "r²SCAN+rVV10": 1.67}, {"member": "ScSi(010)", "note": "The state on the face may be a magnet, as its test with spin gave no usable energy. The deep state may be a magnet, as its test with spin gave no usable energy.", "rev-vdW-DF2": 1.6, "RPBE": 1.69, "BEEF-vdW": 1.71, "r²SCAN+rVV10": 1.67}, {"member": "Ta(110)", "rev-vdW-DF2": 1.43, "RPBE": 1.45, "BEEF-vdW": 1.45, "r²SCAN+rVV10": 1.5}, {"member": "TaSi₂(10-12)", "rev-vdW-DF2": 2.2, "RPBE": 2.23, "BEEF-vdW": 2.24, "r²SCAN+rVV10": 2.36}, {"member": "Ti(0001)", "note": "The clean slab is 0.02 eV lower with spin in rev-vdW-DF2, with a moment of 5.1 μB. Every method's energy includes that gain, and the structure wasn't relaxed with it.", "rev-vdW-DF2": 0.61, "RPBE": 0.71, "BEEF-vdW": 0.66, "r²SCAN+rVV10": 0.67}, {"member": "TiSi(210)", "note": "The top before the shallow state isn't on PET-MAD's lowest route, which gave none in DFT, so it may be too high. DFT found no saddle between the proposed route's minima.", "rev-vdW-DF2": 1.12, "RPBE": 1.39, "BEEF-vdW": 1.4, "r²SCAN+rVV10": 1.39}, {"member": "Ti₅Si₃(0001)", "rev-vdW-DF2": 0.39, "RPBE": 0.59, "BEEF-vdW": 0.56, "r²SCAN+rVV10": 0.54}, {"member": "W(100)", "rev-vdW-DF2": 4.51, "RPBE": 4.5, "BEEF-vdW": 4.57, "r²SCAN+rVV10": 4.79}, {"member": "W(110)", "rev-vdW-DF2": 2.61, "RPBE": 2.79, "BEEF-vdW": 2.81, "r²SCAN+rVV10": 2.9}, {"member": "ZrSi₂(021)", "note": "The shallow state has one of the film's atoms 1.4 Å off its site, so its energy includes that rearrangement.", "rev-vdW-DF2": 1.46, "RPBE": 1.4, "BEEF-vdW": 1.42, "r²SCAN+rVV10": 1.62}, {"member": "hexagonal MoSi₂(10-11)", "rev-vdW-DF2": 1.2, "RPBE": 1.32, "BEEF-vdW": 1.29, "r²SCAN+rVV10": 1.31}, {"member": "tetragonal MoSi₂(112)", "rev-vdW-DF2": 2.24, "RPBE": 2.31, "BEEF-vdW": 2.27, "r²SCAN+rVV10": 2.45}, {"member": "γ-TiAl(110)", "rev-vdW-DF2": 1.58, "RPBE": 1.63, "BEEF-vdW": 1.68, "r²SCAN+rVV10": 1.79}, {"member": "θ-CuAl₂(001)", "rev-vdW-DF2": 1.47, "RPBE": 1.64, "BEEF-vdW": 1.58, "r²SCAN+rVV10": 1.72}], "agreement": {"margin": 0.05, "all methods": {"on_each_member's_sign": {"agree": 53, "disagree": 0}, "on_each_pair's_order": {"agree": 1223, "disagree": 52, "too_close_to_tell": 103}}, "RPBE against rev-vdW-DF2": {"on_each_member's_sign": {"agree": 53, "disagree": 0}, "on_each_pair's_order": {"agree": 1266, "disagree": 23, "too_close_to_tell": 89}, "mean_difference": 0.0674, "mean_absolute_difference_as_percent_of_the_mean_size": 5.2, "mean_absolute_difference_in_changes_between_members_as_percent_of_their_mean_size": 12.0}, "BEEF-vdW against rev-vdW-DF2": {"on_each_member's_sign": {"agree": 53, "disagree": 0}, "on_each_pair's_order": {"agree": 1246, "disagree": 30, "too_close_to_tell": 102}, "mean_difference": 0.0434, "mean_absolute_difference_as_percent_of_the_mean_size": 5.7, "mean_absolute_difference_in_changes_between_members_as_percent_of_their_mean_size": 14.9}, "r²SCAN+rVV10 against rev-vdW-DF2": {"on_each_member's_sign": {"agree": 53, "disagree": 0}, "on_each_pair's_order": {"agree": 1258, "disagree": 24, "too_close_to_tell": 96}, "mean_difference": 0.168, "mean_absolute_difference_as_percent_of_the_mean_size": 9.6, "mean_absolute_difference_in_changes_between_members_as_percent_of_their_mean_size": 13.9}}}, {"quantity": "the barrier from the shallow state to the deep state, in eV"}]}